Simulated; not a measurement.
{"formula": "SiC", "space_group": "P3m1", "property": "refractive index and optical absorption", "method": {"name": "r²SCAN by independent particles, moved to HSE06's gap, without excitons, local fields, phonons or spin–orbit coupling", "program": "our DFT code", "known_error": "In our tests on 54 crystals with direct gaps over 1.2 eV, it missed the refractive index measured below the gap by 3% on average, while Abbe numbers were about a quarter too high, and absorption near the edge was often only half the measured."}, "notes": ["The onsets share the error of HSE06's gap. In our tests on 150 semiconductors to which it gave 1 to 4 eV, HSE06 missed the measured gap by 0.3 eV on average, and was up to about 1 eV too narrow in ionic ones.", "The remaining notes are on the crystal's structure and ground state.", "The gap in r²SCAN is typically 20 to 30% too narrow, by our tests."], "caution": "The crystal's structure or ground state is in some doubt; see the notes after the results.", "structure": {"cell": {"a": 3.079, "c": 35.243}, "sites": [["Si", "1a", 0, 0, 0], ["Si", "1a", 0, 0, 0.143], ["Si", "1a", 0, 0, 0.3572], ["Si", "1a", 0, 0, 0.5714], ["Si", "1a", 0, 0, 0.7143], ["Si", "1b", "1/3", "2/3", 0.0715], ["Si", "1b", "1/3", "2/3", 0.2857], ["Si", "1b", "1/3", "2/3", 0.4286], ["Si", "1b", "1/3", "2/3", 0.6429], ["Si", "1b", "1/3", "2/3", 0.8572], ["Si", "1c", "2/3", "1/3", 0.2143], ["Si", "1c", "2/3", "1/3", 0.5], ["Si", "1c", "2/3", "1/3", 0.7857], ["Si", "1c", "2/3", "1/3", 0.9286], ["C", "1a", 0, 0, 0.0536], ["C", "1a", 0, 0, 0.1965], ["C", "1a", 0, 0, 0.4109], ["C", "1a", 0, 0, 0.6249], ["C", "1a", 0, 0, 0.7679], ["C", "1b", "1/3", "2/3", 0.1252], ["C", "1b", "1/3", "2/3", 0.3392], ["C", "1b", "1/3", "2/3", 0.4822], ["C", "1b", "1/3", "2/3", 0.6966], ["C", "1b", "1/3", "2/3", 0.9109], ["C", "1c", "2/3", "1/3", 0.2679], ["C", "1c", "2/3", "1/3", 0.5536], ["C", "1c", "2/3", "1/3", 0.8392], ["C", "1c", "2/3", "1/3", 0.9822]], "relaxed_in": "r²SCAN", "starting_structure": "a measured one from the Crystallography Open Database"}, "values": {"refractive_index_at_long_wavelengths": 2.5, "electronic_permittivity": 6.24, "refractive_index_at_589_nm": 2.57, "refractive_index_at_589_nm_by_polarisation": {"across c": 2.56, "along c": 2.59}, "birefringence_at_long_wavelengths": 0.03, "birefringence_at_589_nm": 0.037, "abbe_number": 31, "onset_of_direct_absorption_at_1_per_μm_eV": 4.41, "onset_above_band_gap_eV": 1.72, "onset_of_direct_absorption_at_10_per_μm_eV": 5.66, "direct_absorption_at_589_nm_per_μm": 0, "efficiency_of_an_ideal_solar_cell_0.5_μm_thick_by_direct_absorption_percent": 0.0}, "measured": ["Measured on SiC (phase not stated): electronic permittivity 6.7 (approximate).", "Measured on SiC (α): electronic permittivity 6.7 (from n squared).", "Measured on SiC (wurtzite, P63mc): refractive index 2.648 (at 589.5 nm).", "Measured on SiC (phase not stated): refractive index 2.57 (at 2000 nm, in the basal plane).", "Measured on SiC (6H, P63mc): refractive index 2.68 (at 620 nm, along c, 293 K).", "Measured on SiC (trigonal): refractive index 2.654 (293 K).", "Measured on SiC (6H, P63mc): refractive index 2.6488 (at 589 nm, in the basal plane, prism).", "Measured on SiC (phase not stated): refractive index 2.693 (at 589 nm, along c).", "Measured on SiC (wurtzite, P63mc): refractive index 2.654.", "Measured on SiC (6H, P63mc): refractive index 2.55 (in the basal plane, 300 K, infrared).", "Measured on SiC (hexagonal moissanite, P63mc): refractive index 2.691 (single crystal, at 589 nm, along c).", "Measured on SiC (moissanite, P63mc): size of the birefringence 0.043 (synthetic).", "Measured on SiC (phase not stated): size of the birefringence 0.043 (single crystal, at 589 nm).", "Measured on SiC (phase not stated): size of the birefringence 0.043 (visible)."], "ground_state": {"method": "r²SCAN", "program": "our DFT code", "energy_above_hull_meV_per_atom": 0, "magnetic_order": "none"}, "notes_on_the_results": {"notes": ["Every transition is moved up by 0.58 eV, which makes the least direct gap 3.90 eV, as in HSE06. The band gap in HSE06 is 2.69 eV, and without phonons nothing is absorbed between the two.", "The transition across r²SCAN's least direct gap, at M, is forbidden or nearly so: its Kane energy 2|p|²/m is under 0.01 eV. The first transition at that point whose mean Kane energy is 1 eV or more lies 0.99 eV higher.", "Direct absorption that is under 1 per μm, but can still matter in a thick piece, begins at the least direct gap of 3.90 eV.", "Some polarisation reaches 1 per μm at 4.38 eV, and at 4.57 eV all of them do, a spread of 0.19 eV. By axis, it is first reached at 4.57 eV across c and 4.38 eV along c.", "Up to 11 eV, the mean ε₂, smoothed, has peaks of 18 at 8.1 eV and 14 at 9.3 eV.", "Sunlight (AM1.5G) offers 4.1 mA/cm² above the band gap of 2.69 eV, of which a film 500 nm thick on a mirror, with no reflection at its front, absorbs 0.0 by direct transitions. With only the radiative loss of a perfect absorber with that gap, a film's efficiency would be 0.0%. With so indirect a gap a real film also absorbs with a phonon's help, as silicon does, and could be far more efficient.", "The remaining notes are on the crystal's structure and ground state.", "Another structure of this formula is level with the crystal within the error of its estimate. The estimate rests on a stored DFT result in VASP's r²SCAN, shifted by a fit to the scale of our DFT code's r²SCAN. Only the shift depends on a structure that a learned potential relaxed."]}, "run_times": {"this_property": ["Our DFT code, HSE06 single point with band energies (28 atoms, 64 k-points, bands at 1 k-point): 41 s on 16 vCPUs (AMD EPYC).", "Our DFT code, r²SCAN single point with independent-particle optics, 2 runs (28 atoms, 81 k-points): 19 s (1 k-point for the optics, 41 empty bands) and 8.6 min (70 empty bands) on 4 vCPUs (AMD EPYC).", "Together these used 46 vCPU-minutes."]}}